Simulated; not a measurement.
{"formula": "Ni", "space_group": "Fm-3m", "property": "sound speeds, the Debye temperature, and rough estimates of the thermal conductivity", "method": {"name": "Christoffel's equation for sound, starting from the crystal as relaxed in r²SCAN+rVV10", "program": "dft", "run_in": "r²SCAN+rVV10", "by_quantity": ["Debye temperature, longitudinal speed of sound, transverse speed of sound: r²SCAN+rVV10, from the elastic constants"], "in_general": "The elastic constants, from strained cells in the ground state's own method, give the speeds and the Debye temperature. Cahill's model gives the conductivity of a glass, and Slack's formula a rough one for the crystal, with no scattering calculated and the anharmonicity guessed from Poisson's ratio. In our test on 51 measured crystals, with r²SCAN's elastic constants, Slack's was typically off by a factor of 2.6, either way. The ground state's own program gives the stresses. Our own scripts fit the elastic constants to them, and apply the published formulas."}, "values": {"longitudinal_sound_speed_of_a_polycrystal_in_km/s": 6.35, "shear_sound_speed_of_a_polycrystal_in_km/s": 3.47, "Debye_mean_of_the_sound_speeds_in_km/s": 3.82, "highest_sound_speed_in_any_direction_in_km/s": 6.8, "lowest_sound_speed_in_any_direction_in_km/s": 2.75, "acoustic_impedance_of_a_polycrystal_in_MRayl": 59.5, "Debye_temperature_from_the_elastic_constants_in_K": 522, "least_lattice_thermal_conductivity_at_300_K_by_Cahill's_model_in_W/(m_K)": 1.27, "lattice_thermal_conductivity_at_300_K_by_Slack's_formula_in_W/(m_K)": null}, "structure": {"cell": {"a": 3.466}, "sites": [["Ni", "4a", 0, 0, 0]], "relaxed_in": "r²SCAN+rVV10", "starting_structure": "a measured one from the Crystallography Open Database"}, "notes_on_the_results": {"notes": ["Sound, from the elastic constants by the DFT code's r²SCAN+rVV10: in a polycrystal 6.35 km/s lengthwise and 3.47 in shear, from a bulk modulus of 228 GPa, a shear modulus of 113 GPa and a density of 9.36 g/cm³. Its acoustic impedance is 59.5 MRayl.", "The three waves' speeds in km/s are 5.86, 4.05 and 4.05 along a. Over all directions they range from 2.75 to 6.80.", "Debye temperature: 522 K, from a mean speed of 3.82 km/s, which is over the single crystal's directions and weights the slowest waves most.", "Cahill's model gives 1.27 W/(m K) at 300 K for the conductivity that its lattice would have as a glass, which is roughly the least that it could have.", "In r²SCAN+rVV10 it is a metal, whose electrons carry and scatter heat, so Slack's estimate is left out."]}, "run_times": {"this_calculation": ["r²SCAN+rVV10 relaxation in a fixed cell for the elastic constants, 2 runs (1 atom, 33×33×33 k-mesh, spin-polarised, 1 step): 28 to 41 s each on 16 vCPUs.", "r²SCAN+rVV10 relaxation in a fixed cell for the elastic constants (1 atom, 33×33×33 k-mesh, spin-polarised, 1 step): 11 s on 4 vCPUs (AMD EPYC).", "Together these used 19 vCPU-minutes."]}}